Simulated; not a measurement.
{"formula": "Ca2NF", "space_group": "I4_1/amd", "property": "refractive index and optical absorption", "method": {"name": "r²SCAN by independent particles, moved to HSE06's gap, without excitons, local fields, phonons or spin–orbit coupling", "program": "dft", "known_error": "In our tests on 54 crystals with direct gaps over 1.2 eV, it missed the refractive index measured below the gap by 3% on average, while Abbe numbers were about a quarter too high, and absorption near the edge was often only half the measured."}, "notes": ["The onsets share the error of HSE06's gap. In our tests on 150 semiconductors to which it gave 1 to 4 eV, HSE06 missed the measured gap by 0.3 eV on average, and was up to about 1 eV too narrow in ionic ones.", "Coordinates of k are in the reciprocal axes of the conventional cell.", "The remaining notes are on the crystal's structure and ground state.", "The gap in r²SCAN is typically 20 to 30% too narrow, by our tests."], "structure": {"origin_choice": 2, "cell": {"a": 4.878, "c": 10.276}, "sites": [["Ca", "8e", 0, 0.25, 0.1043], ["N", "4a", 0, 0.75, 0.125], ["F", "4b", 0, 0.25, 0.375]], "relaxed_in": "r²SCAN", "starting_structure": "a calculated one from the Alexandria database"}, "values": {"refractive_index_at_long_wavelengths": 2.02, "electronic_permittivity": 4.08, "refractive_index_at_589_nm": 2.12, "refractive_index_at_589_nm_by_polarisation": {"across c": 2.07, "along c": 2.2}, "birefringence_at_long_wavelengths": 0.096, "birefringence_at_589_nm": 0.125, "abbe_number": 13, "onset_of_direct_absorption_at_1_per_μm_eV": 3.2, "onset_above_band_gap_eV": 0.39, "onset_of_direct_absorption_at_10_per_μm_eV": 3.5, "direct_absorption_at_589_nm_per_μm": 0, "efficiency_of_an_ideal_solar_cell_0.5_μm_thick_by_direct_absorption_percent": 2.4}, "ground_state": {"method": "r²SCAN", "program": "dft", "energy_above_hull_meV_per_atom": 0, "magnetic_order": "none"}, "notes_on_the_results": {"notes": ["Every transition is moved up by 0.77 eV, which makes the least direct gap 3.19 eV, as in HSE06. The band gap in HSE06 is 2.82 eV, and without phonons nothing is absorbed between the two.", "The transition across r²SCAN's least direct gap, at the zone-boundary point k = (0, 0, 1), is weak: its Kane energy 2|p|²/m is 0.91 eV, as a mean over polarisations (0.00 across c and 2.7 along c). Several states lie at each end, and the Kane energy is summed over those at one end. The first transition at that point whose mean Kane energy is 1 eV or more lies 0.89 eV higher.", "Some polarisation reaches 1 per μm at 3.19 eV, and at 3.40 eV all of them do, a spread of 0.22 eV. By axis, it is first reached at 3.40 eV across c and 3.19 eV along c.", "Up to 10 eV, the mean ε₂, smoothed, has peaks of 4.0 at 5.6 eV, 4.0 at 6.3 eV and 4.9 at 8.6 eV.", "Sunlight (AM1.5G) offers 3.0 mA/cm² above the band gap of 2.82 eV, of which a film 500 nm thick on a mirror, with no reflection at its front, absorbs 1.0 by direct transitions. With only the radiative loss of a perfect absorber with that gap, a film's efficiency would be 2.4%. With so indirect a gap a real film also absorbs with a phonon's help, as silicon does, and could be far more efficient."]}, "run_times": {"this_property": ["HSE06 single point with band energies (8 atoms, 75 k-points, bands at 1 k-point): 12 s on 16 vCPUs (AMD EPYC).", "r²SCAN single point with independent-particle optics, 2 runs (8 atoms, 128 k-points): 6 s (1 k-point for the optics, 33 empty bands) and 50 s (47 empty bands) on 4 vCPUs (AMD EPYC).", "Together these used 6.9 vCPU-minutes."]}}